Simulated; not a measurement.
{"formula": "MgZn3Al12", "space_group": "P4/mmm", "property": "optical response and colour of a metal", "method": {"name": "r²SCAN", "program": "dft", "known_error": "In our tests on 21 metals, its reflectance near 633 nm missed the measured one by 4 percentage points in the median, but by 19 to 28 in copper, TiN and AuAl₂, and in an earlier test by 38 in VN."}, "notes": ["The spectrum is that of independent particles, without local fields or spin–orbit coupling. The free electrons' damping isn't calculated, but taken as 0.1 eV. The transitions between bands are smeared by 0.1 eV, and their lifetimes, which would smooth peaks and dips, are left out.", "A reflectance is a flat surface's at normal incidence, and the colour is that of its mirror reflection in daylight. They and ε are means over polarisations. The film is free-standing and has that mean ε, and the sunlight is AM1.5G. The sphere is far smaller than the wavelength, and a value for a range is a mean over photon energy. The dip is the lowest clear local minimum from 390 to 750 nm, and its place is only rough.", "The lowest plasmon is taken as the first energy at which ε₁ rises through zero with an ε₂ under 2, or under 5 if that zero is sharp. The strongest peak of energy loss can lie far higher. Over 8 eV ε₁ often grazes zero, so the plasmon can be many eV wide, and another zero could have counted. Its energy hasn't been tested against measurement."], "structure": {"cell": {"a": 4.004, "c": 16.051}, "sites": [["Mg", "1a", 0, 0, 0], ["Zn", "1b", 0, 0, 0.5], ["Zn", "2g", 0, 0, 0.2532], ["Al", "1c", 0.5, 0.5, 0], ["Al", "1d", 0.5, 0.5, 0.5], ["Al", "2h", 0.5, 0.5, 0.2534], ["Al", "4i", 0, 0.5, 0.1299], ["Al", "4i", 0, 0.5, 0.3768]], "relaxed_in": "r²SCAN", "starting_structure": "a calculated one from the Alexandria database"}, "values": {"unscreened_plasma_energy_of_free_electrons_eV": 10.33, "least_unscreened_plasma_energy_over_polarisations_eV": 9.97, "polarisation_of_plasmon_and_onset": "none, as they are those of the mean ε", "lowest_plasmon_eV": 15.45, "interband_onset_eV": null, "reflectance_percent": {"450 nm": 89, "550 nm": 88, "633 nm": 83, "650 nm": 82}, "permittivity_at_633_nm": {"ε1": -45, "ε2": 41}, "dip_in_reflectance": {"wavelength_nm": 700, "reflectance_percent": 79}, "interband_ε2": {"0.5 eV": 128, "0.75 eV": 73, "1 eV": 31, "1.25 eV": 21, "1.5 eV": 21, "2 eV": 37, "3 eV": 7.5, "5 eV": 1.4}, "plasmonic_quality_−ε1/ε2_at_633_nm": 1.1, "colour_CIELAB": {"L*": 95, "a*": -1, "b*": -1, "C*": 2}, "sunlight_absorbed_by_an_opaque_piece_percent": 11, "daylight_through_a_10_nm_film_percent": 8, "width_of_hyperbolic_range_eV": 0.0, "absorption_of_a_small_sphere_in_water_um2_per_um3": {"400 to 700 nm": 3.4, "700 to 1350 nm": 1.2}, "mean_interband_ε2_from_800_to_2500_nm": 47}, "ground_state": {"method": "r²SCAN", "program": "dft", "energy_above_hull_meV_per_atom": 71, "magnetic_order": "none"}, "notes_on_the_results": {"notes": ["The free electrons' plasma energy is 10.33 eV (10.5 across c and 10.0 along c). With the transitions between bands, the lowest plasmon lies at 15.45 eV, where the mean ε₁ rises through zero and ε₂, with the free electrons' part, is 0.16.", "Up to 8 eV, the mean ε₂ of the transitions between bands has a local peak of 43 at 1.9 eV. It is already over 1 at 0.3 eV, the lowest energy that is looked at, so no onset is given. A clear window, in which it stays under 1 just above the plasmon, is looked for only where the plasmon lies under 5 eV.", "At 633 nm, depending on the polarisation, it reflects 83% across c and 85% along c, a contrast of 2 points.", "Between 0.5 and 5 eV, a small sphere of it in water absorbs with its most prominent peak at 1.74 eV, where its cross-section for each volume is 3.2 μm² per μm³ and ε is −31 + 36i for the polarisation that absorbs most. By 5 eV that cross-section has risen further, to 28. The sphere's plasmon needs ε₁ near −3.5 and a small ε₂."]}, "run_times": {"this_property": ["r²SCAN single point with independent-particle optics (16 atoms, 256 k-points, 128-point k-mesh for the optics, 125 bands, k·p interpolation between the k-points): 2.6 min on 4 vCPUs (Intel Xeon)."]}}